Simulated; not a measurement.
{"formula": "K2SrSnTe4", "space_group": "I-42m", "property": "Bader charges", "method": {"name": "r²SCAN+rVV10, with Bader's analysis of the density", "program": "our DFT code", "known_error": "In our tests on over 100 crystals, our DFT code's and VASP's mean charges of an element differed by 0.01 e in the median, and by about 0.3 e at most, in perchlorates, where our DFT code's match a calculation with all the electrons."}, "notes": ["A Bader charge is not an oxidation state: in a salt it's usually smaller, and in an alloy it also counts how the atoms share the space.", "Our own script averages the atoms' charges, and gives any maximum of the density on a bond between two like atoms of a non-metal or metalloid to those atoms.", "The values leave out spin–orbit coupling.", "The remaining notes are on the crystal's structure and ground state.", "Without spin–orbit coupling, a narrow gap in r²SCAN+rVV10 of a compound of Sb, Te, Hg or Tl can be too wide as well as too narrow."], "values": {"mean_charges_e": {"K": 0.79, "Sr": 1.49, "Sn": 0.76, "Te": -0.96}, "mean_basin_volumes_Å3": {"K": 21.9, "Sr": 22.2, "Sn": 24.5, "Te": 48.9}}, "structure": {"cell": {"a": 8.447, "c": 8.022}, "sites": [["K", "4c", 0, 0.5, 0], ["Sr", "2a", 0, 0, 0], ["Sn", "2b", 0, 0, 0.5], ["Te", "8i", 0.1886, 0.1886, 0.2961]], "relaxed_in": "r²SCAN+rVV10", "starting_structure": "a calculated one, made by putting other elements into a structure from the Materials Project or the Crystallography Open Database and relaxing it with the learned potential PET-OMat"}, "ground_state": {"method": "r²SCAN+rVV10", "program": "our DFT code", "energy_above_hull_meV_per_atom": 25, "magnetic_order": "none"}, "run_times": {"this_property": ["Our DFT code, r²SCAN+rVV10 single point with Bader charges (8 atoms, 192 k-points): 47 s on 4 vCPUs (Intel Xeon)."]}}